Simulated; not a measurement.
{"formula": "SrCo2O4", "space_group": "P2_1/m", "property": "phonon spectrum", "method": {"name": "harmonic phonons by finite displacements in r²SCAN+U", "program": "The DFT code for the forces and phonopy 4.13 for the interpolation, with our own scripts for the force constants and sums", "known_error": "In our tests of r²SCAN on insulators without moments, the highest optical frequency at Γ, without any longitudinal shift, was typically 1.3% from the measured one (91 crystals) and the entropy at 298 K 1.2% (62), with nine in ten within about 6 and 4%, but one soft polar mode was 30% too low."}, "notes": ["The force constants are from frozen waves at 8 distinct wavevectors, on a superlattice that is at least 7 Å across.", "The LO–TO splitting is from Born charges and ε∞ found by perturbation theory with r²SCAN+U.", "The optical frequencies at Γ are without the shift of the longitudinal modes.", "On a superlattice under 10 Å across the displacements may be off by 5% or more, since it has few of the long waves on which they rest.", "The sums over the modes are given whether or not the crystal survives to each temperature, and leave out anharmonicity and thermal expansion.", "An instability between the calculated wavevectors could be missed, as could a weak one to a uniform strain.", "The Debye temperature is that of a Debye spectrum with the same mean frequency, and can lie far from the usual one, which rests on the sound waves.", "The dispersion's lines are in the reciprocal axes of the conventional cell, and run from Γ up to the wave that doubles the primitive cell. A point with * is interpolated, which is least sure for the lowest branches, and can make a real mode imaginary. At ζ = 0 the longitudinal modes have their shift for that direction. On a superlattice under 10 Å across, a low mode with * can be off by half or more, as one was in our test of HfVGe.", "Wavevectors q are in the reciprocal axes of the conventional cell.", "The remaining notes are on the crystal's structure and ground state.", "In a compound of low-spin Fe, Co or Ni without moments, the gap in r²SCAN+U can be too wide as well as too narrow."], "caution": "The crystal's structure or ground state is in some doubt; see the notes after the results.", "structure": {"cell": {"a": 5.664, "b": 3.842, "c": 7.246, "beta": 101.3}, "sites": [["Sr", "2e", 0.2308, 0.25, 0.4257], ["Co", "2e", 0.3475, 0.25, 0.8832], ["Co", "2e", 0.8459, 0.25, 0.8917], ["O", "2e", 0.0442, 0.25, 0.7054], ["O", "2e", 0.1443, 0.25, 0.0677], ["O", "2e", 0.5578, 0.25, 0.7057], ["O", "2e", 0.64, 0.25, 0.0697]], "relaxed_in": "r²SCAN+U (U = 2.3 eV on Co)", "starting_structure": "a calculated one, made by putting other elements into a structure from the Materials Project or the Crystallography Open Database and relaxing it with the learned potential PET-OMat"}, "values": {"has_imaginary_modes": false, "highest_frequency_cm-1": 689, "optical_frequencies_at_gamma_cm-1": [127, 134, 148, 173, 191, 227, 236, 252, 271, 271, 299, 304, 306, 331, 339, 339, 403, 405, 408, 462, 471, 503, 518, 521, 531, 532, 536, 545, 549, 550, 561, 563, 581, 581, 589, 599, 606, 630, 643], "highest_longitudinal_frequency_at_gamma_cm-1": 689, "frequencies_at_zone_boundary_cm-1": {"q = (0, 0, 1/2)": [49, 73, 97, 102, 134, 166, 179, 186, 191, 239, 253, 271, 272, 300, 300, 331, 332, 336, 339, 403, 405, 409, 464, 468, 503, 521, 524, 531, 532, 540, 544, 546, 550, 565, 581, 585, 586, 589, 602, 606, 646, 682], "q = (1/2, 0, 0)": [104, 116, 119, 132, 150, 161, 167, 186, 206, 227, 240, 242, 265, 275, 317, 328, 337, 340, 350, 352, 380, 387, 486, 490, 497, 505, 521, 534, 538, 542, 558, 558, 568, 568, 572, 575, 585, 593, 600, 617, 662, 664], "q = (1/2, 0, 1/2)": [106, 116, 119, 128, 160, 167, 179, 187, 191, 215, 248, 249, 263, 273, 317, 327, 336, 339, 351, 354, 380, 387, 489, 490, 496, 505, 528, 530, 538, 544, 554, 556, 568, 572, 573, 577, 580, 582, 614, 627, 645, 646], "q = (1/2, 1/2, 0)": [120, 120, 156, 156, 189, 189, 230, 230, 248, 248, 277, 277, 288, 288, 327, 327, 333, 333, 390, 390, 410, 410, 485, 485, 518, 518, 522, 522, 535, 535, 556, 556, 560, 560, 573, 573, 594, 594, 658, 658, 666, 666], "q = (1/2, 1/2, 1/2)": [121, 121, 161, 161, 192, 192, 228, 228, 245, 245, 278, 278, 288, 288, 326, 326, 334, 334, 391, 391, 411, 411, 486, 486, 518, 518, 522, 522, 534, 534, 551, 551, 567, 567, 576, 576, 584, 584, 658, 658, 666, 666], "q = (0, 1/2, 1/2)": [140, 140, 141, 141, 166, 166, 199, 199, 231, 231, 303, 303, 317, 317, 324, 324, 347, 347, 412, 412, 424, 424, 468, 468, 508, 508, 519, 519, 528, 528, 539, 539, 559, 559, 570, 570, 609, 609, 653, 653, 666, 666], "q = (0, 1/2, 0)": [141, 141, 153, 153, 171, 171, 200, 200, 212, 212, 302, 302, 314, 314, 325, 325, 347, 347, 418, 418, 426, 426, 469, 469, 506, 506, 519, 519, 528, 528, 541, 541, 564, 564, 580, 580, 591, 591, 653, 653, 665, 665]}, "dispersion_cm-1": {"(ζ, 0, 0)": {"ζ = 0": [0, 0, 0, 135, 135, 148, 173, 191, 228, 236, 252, 271, 271, 299, 304, 306, 331, 339, 339, 403, 405, 408, 468, 471, 503, 521, 521, 531, 532, 536, 546, 549, 558, 561, 563, 581, 589, 599, 605, 630, 643, 690], "ζ = 1/4*": [58, 60, 107, 132, 154, 154, 175, 179, 215, 220, 257, 257, 275, 284, 296, 306, 343, 346, 353, 370, 393, 403, 470, 484, 500, 512, 523, 526, 539, 542, 552, 553, 558, 564, 568, 581, 583, 594, 615, 625, 639, 683], "ζ = 1/2": [104, 116, 119, 132, 150, 161, 167, 186, 206, 227, 240, 242, 265, 275, 317, 328, 337, 340, 350, 352, 380, 387, 486, 490, 497, 505, 521, 534, 538, 542, 558, 558, 568, 568, 572, 575, 585, 593, 600, 617, 662, 664]}, "(0, ζ, 0)": {"ζ = 0": [0, 0, 0, 127, 135, 162, 173, 191, 227, 236, 252, 271, 271, 299, 304, 306, 331, 339, 339, 403, 405, 408, 462, 471, 518, 521, 530, 532, 536, 545, 549, 550, 561, 563, 581, 581, 589, 599, 606, 630, 643, 643], "ζ = 1/4*": [77, 88, 142, 147, 158, 161, 177, 212, 216, 231, 279, 287, 291, 299, 320, 323, 336, 341, 373, 410, 413, 424, 466, 472, 513, 513, 523, 529, 538, 538, 546, 548, 568, 572, 576, 576, 596, 599, 616, 619, 644, 670], "ζ = 1/2": [141, 141, 153, 153, 171, 171, 200, 200, 212, 212, 302, 302, 314, 314, 325, 325, 347, 347, 418, 418, 426, 426, 469, 469, 506, 506, 519, 519, 528, 528, 541, 541, 564, 564, 580, 580, 591, 591, 653, 653, 665, 665]}, "(0, 0, ζ)": {"ζ = 0": [0, 0, 0, 127, 135, 148, 173, 191, 236, 252, 257, 271, 271, 299, 306, 309, 331, 339, 339, 403, 405, 408, 463, 471, 503, 518, 521, 531, 532, 536, 547, 549, 556, 563, 581, 581, 589, 591, 599, 621, 630, 685], "ζ = 1/4*": [31, 43, 80, 117, 117, 160, 175, 191, 229, 237, 253, 271, 271, 300, 301, 324, 331, 337, 339, 403, 405, 409, 463, 470, 503, 520, 522, 531, 532, 538, 545, 548, 552, 565, 581, 582, 589, 589, 600, 612, 640, 683], "ζ = 1/2": [49, 73, 97, 102, 134, 166, 179, 186, 191, 239, 253, 271, 272, 300, 300, 331, 332, 336, 339, 403, 405, 409, 464, 468, 503, 521, 524, 531, 532, 540, 544, 546, 550, 565, 581, 585, 586, 589, 602, 606, 646, 682]}}, "density_of_states": {"bin_width_cm-1": 40, "percent_of_modes": [0, 1, 3, 6, 7, 5, 5, 9, 6, 5, 4, 3, 7, 15, 12, 4, 6, 0]}, "mean_frequency_cm-1": 403, "mean_frequency_by_element_cm-1": {"Sr": 164, "Co": 341, "O": 494}, "debye_temperature_of_the_mean_frequency_K": 774, "widest_gap_cm-1": 30, "branch_groups": [{"branches": 22, "range_cm-1": [0, 430], "kinetic_energy_percent": {"Co": 44, "O": 29, "Sr": 27}}, {"branches": 20, "range_cm-1": [460, 689], "kinetic_energy_percent": {"O": 88, "Co": 12}}], "zero_point_energy_meV_per_atom": 75.0, "vibrational_free_energy_meV_per_atom": {"50 K": 75, "100 K": 74, "200 K": 68, "298 K": 56, "600 K": -17, "1000 K": -168}, "vibrational_entropy_J_per_K_mol_atoms": {"50 K": 0.5, "100 K": 2.7, "200 K": 9.1, "298 K": 15.4, "600 K": 29.9, "1000 K": 41.9}, "isochoric_heat_capacity_J_per_K_mol_atoms": {"50 K": 1.5, "100 K": 5.5, "200 K": 13.3, "298 K": 18.0, "600 K": 22.8, "1000 K": 24.1}, "isochoric_specific_heat_at_298_K_J_per_g_K": 0.468, "mean_on_site_force_constant_N_per_m": {"Sr": 155, "Co": 465, "O": 246}, "rms_displacement_along_one_axis_at_298_K_Å": {"Sr": 0.066, "Co": 0.05, "O": 0.065}, "rms_displacement_along_one_axis_at_0_K_Å": {"Sr": 0.036, "Co": 0.032, "O": 0.049}, "rms_displacement_by_axis_at_298_K_Å": {"Sr": {"a": 0.069, "b": 0.066, "c": 0.062}, "Co": {"a": 0.047, "b": 0.05, "c": 0.052}, "O": {"a": 0.061, "b": 0.069, "c": 0.064}}}, "ground_state": {"method": "r²SCAN+U", "program": "dft", "energy_above_hull_meV_per_atom": 53, "magnetic_order": "none"}, "notes_on_the_results": {"notes": ["The zone's boundary is listed only where a wave doubles the cell. The softest mode there has 54% of its kinetic energy on Co, 27% on O and 19% on Sr, and moves the atoms mostly along b.", "The remaining notes are on the crystal's structure and ground state.", "The crystal lies 53 meV per atom above another structure of this formula, one built by analogy with a form of CaCo₂O₄, in space group Pmmn."]}, "run_times": {"this_property": ["r²SCAN+U single point (14 atoms, 192 k-points): 28 s on 4 vCPUs (AMD EPYC).", "r²SCAN+U single point, 119 runs: from 10 s (14 atoms, 192 k-points) to 44 s (28 atoms, 96 k-points) on 16 vCPUs (AMD EPYC), summing to 48 min.", "r²SCAN+U DFPT permittivity and Born charges with their ground state (14 atoms, 144 k-points, further k-points of its own for the field's response): 4.5 min on 16 vCPUs (AMD EPYC).", "phonopy, phonon spectrum and thermal properties from given force constants (14 atoms): 5 s on 4 vCPUs (AMD EPYC).", "phonopy, phonon density of states from given force constants (14 atoms): 3 s on 4 vCPUs (AMD EPYC).", "phonopy, phonon dispersion from given force constants (14 atoms): 1 s on 4 vCPUs (AMD EPYC).", "Together these used 14 vCPU-hours."]}}